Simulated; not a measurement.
{"formula": "C12H13Br2N3Pd", "space_group": "P-1", "property": "relaxed structure and formation energy", "method": {"name": "r²SCAN+rVV10", "program": "dft", "known_error": "On molecular and organic crystals with hydrogen in our tests, none with a Hubbard U, it put 14 formation energies 0.1 eV per atom below their measured enthalpies, and made volumes 5% too small, on average. Its competing phases and elements may have used any of our builds. Put on one zero, their energies agreed within 0.13 meV per atom in nine of ten, but about one magnetic run in fifty ended in another state."}, "notes": ["The hull is built from a list of measured and predicted phases of these elements, in the same method. Most of those were relaxed by a learned potential and then loosely by DFT, which in a few left the potential's cell as it was.", "In our tests the cohesive energies of 22 transition metals missed by 0.4 eV per atom on average, and a compound carries its elements' errors in proportion.", "The formation energy leaves out zero-point energy, which matters with so much hydrogen.", "The cohesive energy is relative to free atoms, and not to free molecules.", "An organic compound can lie far above the hull and still keep, since its bonds change only over high barriers.", "The groups are judged by their atoms' distances, and leave out bonds to metals.", "A label such as N1 counts that element's sites, in the structure's order.", "Our list of phases has no other structure of this formula, so none was compared.", "In a crystal of molecules, the gap in r²SCAN+rVV10 was typically 35 to 45% narrower than by G₀W₀ in our tests."], "values": {"formation_energy_eV_per_atom": -0.065, "energy_above_hull_meV_per_atom": 235, "cohesive_energy_eV_per_atom": 4.73, "band_gap_eV": 2.65, "gap_is_direct": false, "least_direct_gap_eV": 2.66, "density_g_per_cm3": 2.3, "volume_Å3_per_atom": 10.85, "magnetic_order": "none", "covalent_groups_of_non_metals_per_formula_unit": {"C12H13N3": 1}, "dimensions_of_bonding": 0, "is_polar": false, "nearest_neighbours_Å": {"H–C": 1.08, "C–C": 1.33, "N–C": 1.34, "Pd–C": 1.98, "Pd–Br": 2.44}, "neighbours": {"N1 and N2": "3 C at 1.34 to 1.45 Å", "N3": "2 C at 1.34 Å (118° apart) and 1 Pd at 2.06 Å", "H1, H2, H3, H4, H5, H6, H7, H8, H9, H10, H11, H12 and H13": "1 C at 1.08 to 1.10 Å", "Pd": "1 C at 1.98 Å, 1 N at 2.06 Å (C–Pd–N 80°) and 2 Br at 2.44 and 2.50 Å [PdCNBr₂ square, angles 80 to 99°]", "C1": "2 H at 1.09 and 1.10 Å (107° apart), 1 N at 1.45 Å and 1 C at 1.49 Å (N–C–C 114°)", "C2": "1 H at 1.09 Å and 2 C at 1.33 and 1.49 Å (C–C–C 127°)", "C3, C6 and C12": "1 H at 1.08 Å, 1 C at 1.35 to 1.38 Å and 1 N at 1.34 to 1.39 Å (C–C–N 105 to 122°)", "C4": "2 N at 1.34 and 1.37 Å (104° apart) and 1 Pd at 1.98 Å", "C5": "2 H at 1.08 and 1.09 Å (118° apart) and 1 C at 1.33 Å", "C7": "2 N at 1.34 and 1.38 Å and 1 C at 1.38 Å", "C8": "3 H (2 at 1.09 and 1 at 1.10 Å) and 1 C at 1.49 Å", "C9 and C10": "1 H at 1.08 Å and 2 C at 1.38 to 1.40 Å (C–C–C 119 to 120°)", "C11": "3 C (1 at 1.39, 1 at 1.40 and 1 at 1.49 Å)", "Br1 and Br2": "1 Pd at 2.44 to 2.50 Å"}, "shortest_distances_of_other_pairs_Å": {"Pd–Pd": 3.93}, "lowest_mixture_of_other_formulas": [{"formula": "NH4Br", "space_group": "P-43m", "share_of_atoms": 0.387, "formation_energy_eV_per_atom": -0.6, "structure_is_from": "the Materials Project"}, {"formula": "C", "share_of_atoms": 0.371}, {"formula": "NH3", "space_group": "P2_13", "share_of_atoms": 0.129, "formation_energy_eV_per_atom": -0.365, "structure_is_from": "the Materials Project"}, {"formula": "CH4", "space_group": "I-43m", "share_of_atoms": 0.081, "formation_energy_eV_per_atom": -0.258, "structure_is_from": "the Materials Project"}, {"formula": "Pd", "share_of_atoms": 0.032}], "energy_above_that_mixture_meV_per_atom": 235}, "structure": {"cell": {"a": 7.676, "b": 9.176, "c": 9.872, "alpha": 81.61, "beta": 78.13, "gamma": 86.04}, "sites": [["N", "2i", 0.0815, 0.2932, 0.2052], ["N", "2i", 0.2551, 0.2517, 0.0141], ["N", "2i", 0.3842, 0.4316, 0.8471], ["H", "2i", 0.0128, 0.0685, 0.2835], ["H", "2i", 0.0543, 0.6406, 0.4558], ["H", "2i", 0.0392, 0.5223, 0.7116], ["H", "2i", 0.1631, 0.6832, 0.6665], ["H", "2i", 0.2353, 0.0135, 0.038], ["H", "2i", 0.2268, 0.2404, 0.573], ["H", "2i", 0.2191, 0.8876, 0.4222], ["H", "2i", 0.2887, 0.2232, 0.3836], ["H", "2i", 0.3548, 0.5781, 0.4676], ["H", "2i", 0.3798, 0.8499, 0.5284], ["H", "2i", 0.4238, 0.0652, 0.838], ["H", "2i", 0.4129, 0.9917, 0.383], ["H", "2i", 0.5001, 0.4062, 0.3042], ["Pd", "2i", 0.2515, 0.5608, 0.9925], ["C", "2i", 0.0295, 0.6414, 0.6796], ["C", "2i", 0.0372, 0.3251, 0.4538], ["C", "2i", 0.0893, 0.1421, 0.2014], ["C", "2i", 0.1824, 0.363, 0.0893], ["C", "2i", 0.1926, 0.2593, 0.4705], ["C", "2i", 0.1985, 0.1152, 0.0813], ["C", "2i", 0.3643, 0.2862, 0.8846], ["C", "2i", 0.3625, 0.8821, 0.4206], ["C", "2i", 0.4437, 0.1812, 0.8019], ["C", "2i", 0.434, 0.6216, 0.3678], ["C", "2i", 0.4526, 0.773, 0.3282], ["C", "2i", 0.4852, 0.4761, 0.7217], ["Br", "2i", 0.0881, 0.7112, 0.1651], ["Br", "2i", 0.3616, 0.7938, 0.8438]], "relaxed_in": "r²SCAN+rVV10", "before_relaxation": {"source": "a measured one from the Crystallography Open Database", "space_group": "P-1", "cell": {"a": 7.971, "b": 9.193, "c": 9.815, "alpha": 80.5, "beta": 79.64, "gamma": 87.12}, "sites": [["N", "2i", 0.0765, 0.2874, 0.2012], ["N", "2i", 0.2477, 0.2502, 0.0148], ["N", "2i", 0.3828, 0.433, 0.8514], ["H", "2i", 0.0213, 0.0649, 0.2629], ["H", "2i", 0.0291, 0.6536, 0.472], ["H", "2i", 0.036, 0.5432, 0.7118], ["H", "2i", 0.1426, 0.6873, 0.6689], ["H", "2i", 0.216, 0.0224, 0.0493], ["H", "2i", 0.2171, 0.2377, 0.5572], ["H", "2i", 0.2542, 0.8783, 0.4082], ["H", "2i", 0.2608, 0.2222, 0.3935], ["H", "2i", 0.3645, 0.58, 0.4406], ["H", "2i", 0.3921, 0.8428, 0.505], ["H", "2i", 0.4135, 0.0851, 0.8365], ["H", "2i", 0.421, 0.9703, 0.3762], ["H", "2i", 0.4958, 0.4202, 0.2972], ["Pd", "2i", 0.2527, 0.559, 0.9939], ["C", "2i", 0.0282, 0.6493, 0.6844], ["C", "2i", 0.0398, 0.318, 0.4494], ["C", "2i", 0.0815, 0.1364, 0.1965], ["C", "2i", 0.1782, 0.3594, 0.0883], ["C", "2i", 0.1871, 0.2529, 0.4686], ["C", "2i", 0.188, 0.1124, 0.08], ["C", "2i", 0.3583, 0.2872, 0.887], ["C", "2i", 0.3742, 0.8742, 0.4104], ["C", "2i", 0.4334, 0.1851, 0.8067], ["C", "2i", 0.4352, 0.6164, 0.3569], ["C", "2i", 0.4606, 0.7671, 0.3196], ["C", "2i", 0.4856, 0.4792, 0.7297], ["Br", "2i", 0.0932, 0.7027, 0.1623], ["Br", "2i", 0.3656, 0.7929, 0.85]]}}, "measured": ["Measured at 120 K: a = 7.971 Å, b = 9.193 Å, c = 9.815 Å, α = 80.50°, β = 79.64° and γ = 87.12° (Chapman et al., Dalton transactions, 2015; COD 7036190). The relaxed volume is 3.6% smaller. In the measured cell, the relaxed fractional coordinates put every atom but H within 0.15 Å of its measured place, and every H within 0.31 Å. A measured place of H is often rough, above all where it was found with X-rays, which hardly see H and put it too near the atom that it is bonded to."], "notes_on_the_results": {"notes": ["DFT reaches this structure both by itself and after a learned potential has taken the relaxation's first steps. No distortion of lower symmetry was looked for, except any that an order of spins or orbitals brings, so the crystal may be unstable against one.", "The strongest bonds, judged by their lengths, form separate PdC₁₂N₃H₁₃Br₂ groups, and the shortest contact between those is H–H at 2.27 Å. Between atoms other than H it is N–Br at 3.44 Å.", "The formation energy is relative to N₂ molecules, H₂ molecules, fcc Pd (ferromagnetic in r²SCAN+rVV10, unlike the real metal; the moments lower that metal by about 10 meV per Pd atom), graphite and solid Br₂.", "No moments survive from a start with parallel spins.", "The band gap is indirect, from a point near k = (0.33, 0.33, 0.22) to the zone-boundary point k = (0.5, 0.5, 0.5). At their nearest, the two edges' k-points lie 0.22 Å⁻¹ apart. The least direct gap lies at a point near k = (0.38, 0.46, 0.29). Here k is in the reciprocal axes of the conventional cell."]}, "run_times": {"relaxation_and_ground_state": ["The learned potential PET-MAD, first guess at the structure, which DFT may not use (62 atoms): 41 s on 4 vCPUs (AMD EPYC).", "r²SCAN+rVV10 single point, 2 runs (62 atoms, 18 k-points, spin-polarised): 25 to 38 s each on 16 vCPUs (Intel Xeon).", "r²SCAN+rVV10 relaxation, 5 runs (62 atoms): from 11 s (18 k-points, 2 steps) to 49 s (18 k-points, 15 steps) on 16 vCPUs (AMD EPYC), summing to 2.1 min.", "r²SCAN+rVV10 single point with band energies, 2 runs (62 atoms, 18 k-points): 15 s (bands at 30 k-points) and 25 s (bands at 81 k-points) on 16 vCPUs (AMD EPYC).", "Together these used 64 vCPU-minutes."]}}